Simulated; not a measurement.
{"formula": "Mg5NiPt6", "space_group": "Immm", "property": "relaxed structure and formation energy", "method": {"name": "r²SCAN", "program": "our DFT code", "known_error": "On magnetic metals in our tests, it missed measured formation enthalpies by 0.08 eV per atom and volumes by 2% on average. Its competing phases and elements may have used any of our builds. Put on one zero, their energies agreed within 0.13 meV per atom in nine of ten, but about one magnetic run in fifty ended in another state."}, "notes": ["A learned potential took the relaxation's first steps, and DFT finished it. No distortion of lower symmetry was looked for, except any that an order of spins or orbitals brings, so the crystal may be unstable against one.", "The values with spin–orbit coupling rest on a further run, with no atom moved and the spins started along c. All the others leave it out. In our tests on six compounds, our DFT code and VASP differed by 0.01 eV per atom on average in the coupling's effect on the formation energy.", "The hull is built from a list of measured and predicted phases of these elements, in the same method. Most of those were relaxed by a learned potential and then loosely by DFT, which in a few left the potential's cell as it was.", "In our tests the cohesive energies of 22 transition metals missed by 0.4 eV per atom on average, and a compound carries its elements' errors in proportion.", "The states at the Fermi level are averaged over about 0.1 eV.", "A label such as Mg1 counts that element's sites, in the structure's order.", "The formation energy is relative to hcp Mg, ferromagnetic fcc Ni and fcc Pt.", "Our list of phases has no other structure of this formula, so none was compared.", "A non-collinear magnetic order, of which none was calculated, may be lower.", "r²SCAN can give a metal moments that are too large, or that the real one lacks, and can choose the wrong order."], "caution": "Some of these results are doubtful; see the notes after them.", "structure": {"cell": {"a": 4.114, "b": 7.095, "c": 12.343}, "sites": [["Mg", "2a", 0, 0, 0], ["Mg", "4i", 0, 0, 0.3376], ["Mg", "4j", 0.5, 0, 0.1658], ["Ni", "2d", 0.5, 0, 0.5], ["Pt", "4h", 0, 0.2443, 0.5], ["Pt", "8l", 0, 0.2534, 0.1647]], "relaxed_in": "r²SCAN", "before_relaxation": {"source": "a calculated one from the Alexandria database", "space_group": "Immm", "cell": {"a": 4.126, "b": 7.241, "c": 12.386}, "sites": [["Mg", "2a", 0, 0, 0], ["Mg", "4i", 0, 0, 0.3394], ["Mg", "4j", 0.5, 0, 0.167], ["Ni", "2d", 0.5, 0, 0.5], ["Pt", "4h", 0, 0.247, 0.5], ["Pt", "8l", 0, 0.252, 0.1645]]}}, "values": {"formation_energy_eV_per_atom": -0.766, "energy_above_hull_meV_per_atom": 22, "cohesive_energy_eV_per_atom": 4.71, "band_gap_eV": 0.0, "states_at_fermi_level_per_eV_per_atom": 0.34, "unenhanced_sommerfeld_coefficient_mJ_per_K2_per_mol_of_atoms": 0.8, "density_g_per_cm3": 12.45, "volume_Å3_per_atom": 15.01, "magnetic_order": "antiferromagnetic", "kind_of_order_is_decided_in_this_method": false, "net_moment_μB_per_formula_unit": 0.0, "formation_energy_with_spin_orbit_eV_per_atom": -0.732, "band_gap_with_spin_orbit_eV": 0.0, "states_at_fermi_level_with_spin_orbit_per_eV_per_atom": 0.34, "dimensions_of_bonding": 3, "is_polar": false, "nearest_neighbours_Å": {"Mg–Pt": 2.65, "Ni–Pt": 2.68}, "neighbours": {"Mg1": "8 Pt (4 at 2.71 and 4 at 2.74 Å) and 4 Mg at 2.90 Å [cuboctahedron]", "Mg2": "8 Pt (2 at 2.65, 4 at 2.70 and 2 at 2.79 Å), 2 Ni at 2.87 Å and 2 Mg at 2.95 Å [cuboctahedron]", "Mg3": "8 Pt (6 at 2.73 and 2 at 2.74 Å) and 4 Mg (2 at 2.90 and 2 at 2.95 Å) [cuboctahedron]", "Ni": "8 Pt (4 at 2.68 and 4 at 2.69 Å) and 4 Mg at 2.87 Å [cuboctahedron]", "Pt1": "6 Mg (2 at 2.65 and 4 at 2.74 Å), 2 Ni at 2.69 Å and 4 Pt at 2.89 Å [cuboctahedron]", "Pt2": "1 Ni at 2.68 Å, 7 Mg at 2.70 to 2.79 Å and 4 Pt (2 at 2.89 and 2 at 2.94 Å) [cuboctahedron]"}, "lowest_mixture_of_other_formulas": [{"formula": "MgPt", "space_group": "P4/mmm", "share_of_atoms": 0.778, "formation_energy_eV_per_atom": -0.912, "structure_is_by_analogy": true}, {"formula": "MgPt3", "space_group": "Pm-3m", "share_of_atoms": 0.111, "formation_energy_eV_per_atom": -0.625, "structure_is_from": "the Materials Project"}, {"formula": "Ni3Pt", "space_group": "Pm-3m", "share_of_atoms": 0.111, "formation_energy_eV_per_atom": -0.09, "structure_is_from": "the Materials Project"}], "energy_above_that_mixture_meV_per_atom": 22}, "notes_on_the_results": {"notes": ["The relaxed crystal is itself among the listed phases, one from Alexandria.", "The magnetic order is undecided, since the lowest states are too close to rank with confidence."]}, "run_times": {"relaxation_and_ground_state": ["The learned potential PET-OMat, first guess at the structure, which DFT may not use (12 atoms): 11 s on 4 vCPUs (AMD EPYC).", "Our DFT code, r²SCAN single point, 3 runs (12 atoms): from 12 s (192 k-points, light settings) to 26 s (192 k-points, spin-polarised, light settings) on 4 vCPUs (AMD EPYC), summing to 54 s.", "Our DFT code, r²SCAN single point, 10 runs (spin-polarised): from 12 s (12 atoms, 288 k-points, light settings) to 93 s (24 atoms, 288 k-points) on 16 vCPUs (AMD EPYC), summing to 6.3 min.", "Our DFT code, r²SCAN relaxation (12 atoms, 243 k-points, spin-polarised, 5 steps): 20 s on 16 vCPUs (AMD EPYC).", "Our DFT code, r²SCAN single point with band energies (24 atoms, 288 k-points, bands at 177 k-points, spin-polarised): 1.9 min on 16 vCPUs (AMD EPYC).", "Our DFT code, r²SCAN single point with density of states (24 atoms, 54 k-points, 432-point k-mesh for the density of states, spin-polarised): 49 s on 16 vCPUs (AMD EPYC).", "Our DFT code, r²SCAN+SOC single point with density of states (24 atoms, 54 k-points, 432-point k-mesh for the density of states): 3.3 min on 16 vCPUs (AMD EPYC).", "Together these used 3.5 vCPU-hours."]}}